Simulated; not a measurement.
{"formula": "Co2TiSi", "space_group": "Fm-3m", "property": "relaxed structure and ground state", "method": {"name": "MS2", "program": "VASP 6.6.1", "in_general": "The crystal is relaxed with density functional theory in VASP, a plane-wave PAW code, using MS2, a meta-GGA functional, with spin. DFT starts from a learned potential's guess (PET-MAD or PET-OMat) where that lies near the starting structure, and from the starting structure too where the guess goes far. A few collinear magnetic orders are tried wherever a moment survives, and the relaxation keeps the starting symmetry unless such an order lowers it. All this is at 0 K, for perfectly ordered crystals, without zero-point energy, spin–orbit coupling, a Hubbard U or long-range dispersion forces. VASP gives the energies, forces and stresses, and our own optimiser moves the atoms and the cell, with the stress corrected for the finite cutoff. In our tests, runs on one structure settled in states up to 0.17 eV per atom apart, and volumes were up to 8% too small.", "caveats": ["In our tests on magnetic metals, MS2's runs in VASP on one structure settled in states up to 0.17 eV per atom apart."]}, "values": {"volume_Å3_per_atom": 11.65, "density_g_per_cm3": 6.91, "formation_energy_eV_per_atom": -0.682, "band_gap_eV": 0.0, "magnetic_order": "ferromagnetic", "net_spin_moment_μB_per_formula_unit": 2.0, "largest_atomic_spin_moment_μB": 1.08}, "structure": {"cell": {"a": 5.712}, "sites": [["Co", "8c", 0.25, 0.25, 0.25], ["Ti", "4a", 0, 0, 0], ["Si", "4b", 0.5, 0.5, 0.5]], "relaxed_in": "MS2", "starting_structure": "a calculated one from the Materials Project", "before_relaxation": {"space_group": "Fm-3m", "cell": {"a": 5.716}, "sites": [["Co", "8c", 0.25, 0.25, 0.25], ["Ti", "4a", 0, 0, 0], ["Si", "4b", 0.5, 0.5, 0.5]]}}, "notes_on_the_results": {"notes": ["Relaxed Co₂TiSi: space group Fm-3m, 4 atoms in the primitive cell, 11.65 Å³ per atom, 6.91 g/cm³", "Neighbours: Co has 4 Ti at 2.47 Å, 4 Si at 2.47 Å and 6 Co at 2.86 Å. Ti has 8 Co at 2.47 Å and 6 Si at 2.86 Å. Si has 8 Co at 2.47 Å and 6 Ti at 2.86 Å.", "Formation energy: −0.682 eV per atom, from ferromagnetic fcc Co (space group Fm-3m, not its usual form), hcp Ti (space group P6_3/mmc) and Si (space group Fd-3m).", "Magnetism: ferromagnetic, with a net moment of 2.00 μB per formula unit (μ₀M = 0.500 T). The moments within atomic spheres, whose radii are about 0.4 of each atom's shortest bond and so grow with it, are Co 1.08, Ti −0.04 μB.", "This is the lowest state found from eight collinear starts. On the structure relaxed from parallel spins, rougher runs with fewer k-points give the states these energies in meV per Co, by the share of Co–Co pairs that are opposed: parallel, 0; 1/6 at 2.86 Å, +75; 1/3 at 2.86 Å, +154; half at 2.86 Å, +169; all at 2.86 Å (0.8 μB on Co), +403. With each relaxed and with the full k-points, the best other state of short period lies 148 meV per Co higher. An order that turns over less often, as with two layers up and two down, or unevenly, as with one spin in four, lies closer to parallel spins, at +68 meV per Co with the full k-points, but isn't counted as the best other state. The list leaves out further states, from +186 up.", "Band gap (MS2): none, so it is a metal. Its electrons could fill whole bands, but these overlap the next by at least 0.93 eV. The density of states at the Fermi level, averaged over about 0.1 eV, is 0.22 per eV per atom. Its spin polarisation is 100%, in favour of the majority spin. It is a half-metal: the minority spin has a gap of 1.55 eV, with the Fermi level 0.82 eV above the gap's lower edge."]}, "run_times": {"this_calculation": ["VASP, MS2 single point, 9 runs (light settings): from 72 s (4 atoms, 5×5×5 k-mesh, spin-polarised) to 41 min (16 atoms, 128 k-points, spin-polarised) on 4 vCPUs (AMD EPYC), summing to 91 min.", "VASP, MS2 single point, 2 runs (spin-polarised): 12 min (8 atoms, 490 k-points) and 31 min (16 atoms, 256 k-points) on 16 vCPUs (AMD EPYC).", "The learned potential PET-OMat, finite-difference Hessian to precondition DFT's relaxation, 4 runs: from 7 s (8 atoms) to 8 s (4 atoms) on 4 vCPUs (AMD EPYC), summing to 30 s.", "VASP, MS2 relaxation, 4 runs (spin-polarised): from 5.5 min (4 atoms, 432 k-points, 3 steps) to 60 min (16 atoms, 128 k-points, 4 steps) on 16 vCPUs, summing to 85 min.", "VASP, MS2 single point with band energies (4 atoms, 13×13×13 k-mesh, bands at 119 k-points, spin-polarised): 7.4 min on 16 vCPUs (AMD EPYC).", "Together these used 42 vCPU-hours."]}}